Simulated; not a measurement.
{"fragment": "(CH3)3CNH2", "formula": "C4H11N", "covered_by": "dmbd*, 2 in the cell, or 1.3 a nm²", "abbreviations": {"dmbd": "2,3-dimethylbutadiene, C6H10"}, "face": "Ru(0001)", "about": "Part of a network of reactions for the thermal atomic layer deposition of Ru on itself. The slab was cut from the crystal at rev-vdW-DF2's lattice (a = 2.711, c = 4.276 Å), and is 6.4 Å thick, with its lowest 50% of atoms held. In rev-vdW-DF2's tests of this slab with Cl, CO and an adatom, a finer k-mesh than the energies' moved an energy of adsorption by up to 0.01 eV (0.5%), a wider cell (where the site was the same) by 0.01 eV (0.6%), and more held layers by 0.07 eV (3.3%), where the percentages are of those energies' mean size.", "method": "Plane-wave PAW DFT in our DFT code. rev-vdW-DF2 made the structures and vibrations, from starts that learned potentials proposed, and r²SCAN+rVV10, optB88-vdW and RPBE are single points on those structures. optB88-vdW is close kin to rev-vdW-DF2, so their agreement shows little. RPBE has no dispersion, so it binds large fragments too weakly, to the slab and to each other. A star marks what is adsorbed. Energies are electronic, with no zero-point energy unless they say so. PET-MAD ran with D3 dispersion. The slab is Ru100, with its lowest 50 atoms held, in a cell of 1.59 nm² by 25 Å, with a dipole correction. Its k-mesh is 2×2 shifted for structures and 3×3 shifted for energies, which are extrapolated from a Gaussian smearing of 0.2 eV. Each energy had a search for lower electronic states. rev-vdW-DF2's also tested for a magnet, and the other methods have spin only where it found one. In a bond or a structure the slab's atoms are marked (s) and the layer's (l), and z is from the slab's highest atom under the layer alone. Atoms count as bonded within 1.22 times the sum of their covalent radii plus 0.1 Å, and hollows of different stacking aren't told apart. Wavenumbers are with the slab held still, so by the reduced mass the stretch of a bond to one of its atoms is too low, by up to about half where that atom is much the lighter. The layer is held still too, so the stretch of a heavy atom's bond to one of its light atoms can be several times too low. The layer's copies are spectators, and whatever the equation names is added to them. Every structure has that same count, which stay whole on the slab but are arranged anew, and its energy is taken against the layer alone, as its own search arranged it, which needn't be the lowest way. What is added can squeeze the spectators into the rest of a small cell, which can cost more than on a wide face at this coverage. Only a metal atom that is added, bare or in a complex, may bond to spectators, and not if one of its ligands is their like. Any other bond to one counts as another species, and so as another step. Whether such a layer would form, or last at a process's temperature, isn't tested here.", "the_layer_alone_in_rev-vdW-DF2": {"copies_by_their_bonds": {"C to 1 Ru (×2); C to 2 Ru; C to 3 Ru; H to 1 Ru (×2)": 1, "C to 1 Ru (×3); C to 3 Ru": 1}}, "known_errors": ["Against 9 binding energies of H, O and small molecules on Ru, Rh and Ir, derived from measurements, the mean absolute error was 0.33 eV (29% of the mean size) in rev-vdW-DF2, 0.49 (43%) in r²SCAN+rVV10, 0.33 (29%) in optB88-vdW and 0.29 (25%) in RPBE. In rev-vdW-DF2, all of them were too strong. RPBE's error is mostly that of NH₃ and two alkanes, which it binds too weakly or not at all. In rev-vdW-DF2, 7 differences between them of over 0.2 eV (0.61 on average) were 25% off, and 100% had the right sign. So rev-vdW-DF2 missed our pass mark (0.2 eV and 25%, with differences under 50% off and 85% right in sign). Trends between faces are barely tested. No measured case had a halogen, a precursor or a large ligand, or was on Mo or a compound.", "That check is of clean faces. Among spectators only two values were checked, water's binding among O on Ru and CO's barrier to burning among O on Rh (with 0.44 of a layer, against the measured 0.5), and the mean absolute error was 0.18 eV (20% of the mean size) in rev-vdW-DF2, 0.33 (37%) in r²SCAN+rVV10, 0.18 (21%) in optB88-vdW and 0.27 (30%) in RPBE. These are too few for a pass.", "A lower arrangement may exist. A fragment that is no step's reactant has seldom had such a start.", "Of 161 random states and tops on covered faces, a search twice as long from another seed found one lower by over 0.1 eV for 29 (18%), by 1.12 eV at most, and only a higher one for 25. It found one for 1 of the 2 that had none.", "In 14 random cases with no spin in the narrower cells, VASP's r²SCAN+rVV10 gave the saddles' heights over their two ends within 0.008 eV of this program's on average (1.0% of their mean size), and 0.04 eV at worst."], "search": "The learned potential PET-MAD relaxed 73 starts, and then 32 changes to the lowest. Another learned potential relaxed the lowest again. DFT relaxed 4 of the proposed structures.", "reaction": "(CH3)3CNH2(g) → (CH3)3CNH2*", "its_energy_eV": {"covered": {"rev-vdW-DF2": -1.23, "r²SCAN+rVV10": -1.39, "optB88-vdW": -1.24, "RPBE": -0.12, "range": "1.27 eV, 128% of their mean size (0.16 eV without RPBE)", "signs": "agree"}, "clean": {"rev-vdW-DF2": -1.44, "r²SCAN+rVV10": -1.65, "optB88-vdW": -1.48, "RPBE": -0.3}}, "rise_from_the_clean_face_eV": {"rev-vdW-DF2": 0.2, "r²SCAN+rVV10": 0.26, "optB88-vdW": 0.24, "RPBE": 0.18, "range": "0.08 eV, 36% of their mean size (0.06 eV without RPBE)", "signs": "agree"}, "in_rev-vdW-DF2": {"bonded": "N to 1 Ru", "bonded_on_the_clean_face": "N to 1 Ru", "bonds_to_the_slab_Å": {"N14–Ru(s)": [2.24]}, "own_bonds_Å": {"C1–C5": 1.52, "C5–C6": 1.54, "C5–C10": 1.52, "C5–N14": 1.5}, "bader_charge_e": 0.07, "bader_charges_e": {"C1": 0.01, "C5": 0.32, "C6": 0.02, "C10": 0.01, "N14": -0.96}, "work_function_eV": {"the_layer_alone": 4.05, "with_it": 3.59}, "wavenumbers_cm-1": "42 50 59 101 125 186 231 276 283 322 355 395 430 515 571 733 859 904 916 921 980 993 1064 1100 1169 1229 1296 1339 1342 1371 1396 1407 1412 1430 1445 1452 1547 2848 2857 2931 2957 2961 2996 3000 3001 3012 3255 3322", "to_the_nearest_spectators_Å": ["H4–H(l) 3.35", "H2–H(l) 3.49"], "structure_Å": "C1 0.00 0.00 3.25; H2 0.00 -0.61 2.33; H3 -0.03 -0.69 4.11; H4 -0.92 0.61 3.25; C5 1.25 0.87 3.33; C6 1.26 1.67 4.64; H7 0.36 2.31 4.71; H8 1.27 1.00 5.50; H9 2.15 2.32 4.69; C10 2.51 0.02 3.22; H11 3.42 0.64 3.19; H12 2.58 -0.66 4.09; H13 2.50 -0.61 2.31; N14 1.23 1.86 2.19; H15 0.41 2.47 2.31; H16 2.05 2.48 2.29; Ru(s) 1.19 1.61 -0.04; H(l) -3.54 -1.17 2.16; H(l) 1.22 -3.88 2.14"}, "notes": ["Some of the clean face's values are from a cell of another width."], "run_times": ["a search for a fragment's layers with the learned potential PET-MAD (212 atoms): 4,407 s on 16 vCPUs (AMD EPYC).", "anneals by molecular dynamics, and relaxations with a learned potential, and not DFT (132 atoms): 113 s on one shared H100.", "relaxations with a learned potential, and not DFT, 2 runs (132 to 148 atoms): 1 s each on one shared H100.", "rev-vdW-DF2 relaxation of a slab in our DFT code, 8 runs (132 to 148 atoms): 158 to 723 s each on 16 vCPUs (AMD EPYC, Intel Xeon).", "a run of our DFT code that needed more memory (132 atoms): 815 s on 16 vCPUs (AMD EPYC).", "rev-vdW-DF2 single point on a slab in our DFT code, with a search for lower electronic states (132 atoms): 463 s on 32 vCPUs (AMD EPYC).", "a search for a fragment's poses with the learned potential PET-MAD (116 atoms): 797 s on 16 vCPUs (AMD EPYC).", "a search for a fragment's poses among spectators with the learned potential PET-MAD (148 atoms): 626 s on 16 vCPUs (AMD EPYC).", "r²SCAN+rVV10 single point on a slab in our DFT code, with a search for lower electronic states, 2 runs (132 to 148 atoms): 349 to 763 s each on 16 vCPUs (AMD EPYC, Intel Xeon).", "optB88-vdW single point on a slab in our DFT code, with a search for lower electronic states, 2 runs (132 to 148 atoms): 102 to 192 s each on 16 vCPUs (AMD EPYC, Intel Xeon).", "RPBE single point on a slab in our DFT code, with a search for lower electronic states, 2 runs (132 to 148 atoms): 103 to 361 s each on 16 vCPUs (AMD EPYC, Intel Xeon).", "rev-vdW-DF2 single point on a slab in our DFT code, with a search for lower electronic states, 2 runs (132 to 148 atoms): 83 to 810 s each on 16 vCPUs (AMD EPYC).", "rev-vdW-DF2 force constants of an adsorbate by finite differences in our DFT code, 3 runs (148 atoms): 1,093 to 2,600 s each on 16 vCPUs (AMD EPYC, Intel Xeon)."]}